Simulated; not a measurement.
{"formula": "ScSe", "space_group": "Fm-3m", "property": "vacancy", "of": {"defect": "Sc vacancy", "charge": 0}, "method": {"name": "r²SCAN supercell, relaxed in a fixed cell", "program": "dft", "known_error": "In 25 pure metals the vacancy's energy was 0.3 eV from the measured one on average and up to 1.1 eV off; no alloy or metallic compound was checked, and of magnetic compounds only two oxides, whose O vacancies were 0.3 and 0.9 eV too high."}, "notes": ["It is in a supercell of 54 atoms that repeats every 11.6 Å.", "In the compound the chemical potential of Sc is at most its element's, and wherever it is lower, the vacancy costs less by as much.", "The remaining notes are on the crystal's structure and ground state.", "A real form can lie above another if it is made at high pressure or temperature. DFT can also misrank two forms, as r²SCAN puts rutile above anatase, and hcp Co above bcc."], "caution": "The crystal's structure or ground state is in some doubt; see the notes after the results.", "structure": {"cell": {"a": 5.46}, "sites": [["Sc", "4a", 0, 0, 0], ["Se", "4b", 0.5, 0.5, 0.5]], "relaxed_in": "r²SCAN", "starting_structure": "a measured one from the Crystallography Open Database"}, "values": {"formation_energy_with_its_atom_put_in_its_element_eV": 0.21, "the_same_with_no_atom_moved_eV": 0.42, "element_as": "hcp Sc (space group P6_3/mmc, ferromagnetic in r²SCAN, unlike the real metal; the moments lower it by about 40 meV per atom)", "change_of_net_moment_muB": 0.0}, "ground_state": {"method": "r²SCAN", "program": "dft", "energy_above_hull_meV_per_atom": 33, "magnetic_order": "none"}, "notes_on_the_results": {"notes": ["Relaxing moves the nearest atoms: 6 Se by 0.02 Å outwards on average.", "A learned potential (PET-OMat) gave DFT its first guess, and found no other low minimum by pushing the atoms around this vacancy.", "The remaining notes are on the crystal's structure and ground state.", "The crystal lies 33 meV per atom above another structure of this formula, one built by analogy with a form of ScTe, in space group P6_3/mmc."]}, "run_times": {"this_property": ["The learned potential PET-OMat, relaxations of a supercell with a vacancy (53 atoms, 1 defect position): 46 s on 16 vCPUs (AMD EPYC).", "r²SCAN relaxation in a fixed cell, 2 runs (16 k-points): 22 s (53 atoms, 6 steps) and 22 s (54 atoms, 5 steps) on 16 vCPUs (AMD EPYC).", "r²SCAN single point, 3 runs (53 atoms): from 21 s to 25 s (both of those: 16 k-points, spin-polarised) on 16 vCPUs (AMD EPYC), summing to 70 s.", "r²SCAN single point, 3 runs: from 5 s (2 atoms, 432 k-points) to 27 s (53 atoms, 16 k-points) on 4 vCPUs (AMD EPYC), summing to 39 s.", "Together these used 45 vCPU-minutes.", "Its runs, timed or not, include those on the perfect crystal, but not any shared ones behind its element's energy."]}}